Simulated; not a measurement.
{"property": "adsorption energy", "adsorbate": "AcOH", "adsorbate_name": "acetic acid", "adsorbate_formula": "C2H4O2", "surface": "bare anatase TiO₂(001)", "series": ["Adsorption of AcOH on bare TiO₂ and SrTiO₃, changing the form and face", "Adsorption of AcOH on anatase TiO₂(001), changing how the surface is ended"], "definition": "The energy of the slab with one adsorbate, less those of the relaxed clean slab and the free adsorbate, so that a negative one means binding. It has no zero-point, thermal or spin–orbit term.", "method": "Plane-wave PAW DFT, with a dipole correction and Gaussian smearing of 0.01 eV, extrapolated to none. r²SCAN+rVV10 relaxed the slabs at a cutoff of 570 eV with a shifted 2×2 mesh. rev-vdW-DF2, RPBE-D3, HSE06-D3 and ωB97M-V are self-consistent single points on those structures, at 510 eV (570 for ωB97M-V). D3 is the dftd3 library's, with zero damping for RPBE and Becke–Johnson damping for HSE06. The free adsorbate is in a box, at Γ. The DFT code's cutoffs are the middle of a smooth edge, and its single points have its search for lower electronic states. The slab's runs have no spin, and that with the adsorbate was tested for a magnetic state.", "slab": "The slab was cut from the bulk crystal, with 4 trilayers, of which the lowest 2 are held. Its back is bare and relaxed. Its cell has 72 O and 36 Ti, and one adsorbate on one side, which is 0.78 per nm².", "search": "The learned potential PET-MAD with D3 and another learned potential proposed poses from 240 starts and 48 further moves. DFT took a few steps in 13 trials, and went on to relax 5. The search was for the whole molecule, and didn't look for its reactions, whose products may lie much lower. Starts were put in contact, so a barrier may lie between the gas and a structure here.", "known_errors": "Against 25 measured energies of small molecules on bare MgO, TiO₂ and ZnO, r²SCAN+rVV10 passed our check. It missed them by 0.12 eV on average (20% of their mean), always binding too strongly, and changes between like cases by 0.08 eV (23%). The other methods' errors in the energies were 9% in rev-vdW-DF2, 17% in RPBE-D3, 24% in HSE06-D3 and 19% in ωB97M-V. In 76 adsorptions of molecules on silicon and, less often, its oxide and nitride, mostly weak ones, the mean differences from our values corrected to CCSD(T) were 8% (0.05 eV) for r²SCAN+rVV10, 10% for rev-vdW-DF2, 12% for ωB97M-V, 15% for RPBE-D3 and 17% for HSE06-D3. In 70 random cases, two searches that were at least as thorough as this one differed by over 0.05 eV in five (by up to 1.2 eV, or about 50%), and in a sixth only one of them found a minimum with the molecule whole. So a lower structure is missed in a few per cent or more. In 25 cases, 1.3 to 2 times the area moved the energy by 0.02 eV on average (1%), and 0.19 at most. In 27 cases on nine crystalline faces, a slab half as thick again moved it by 0.01 eV on average (1%) and 0.08 at most, but on rutile TiO₂(110) the thickness moved it by up to 0.3 eV (12%).", "notes": ["This slab is the plain cut, which leaves out any reconstruction of the real clean face. An adsorbate can open its strained Ti–O–Ti bridges.", "The energies here count from a higher, metastable form."], "adsorption_energy_eV": {"r²SCAN+rVV10": -2.17, "rev-vdW-DF2": -1.86, "RPBE-D3": -1.52, "HSE06-D3": -2.28, "ωB97M-V": -2.08}, "agreement": "The 5 functionals agree on the sign. They span 0.76 eV, or 35% of r²SCAN+rVV10's value.", "lower_product_from_another_start": {"about": "So in r²SCAN+rVV10 the whole adsorbate is at best metastable. The barrier to this wasn't calculated and may be high, and other products may lie lower.", "binding": "It is split into C2H3O2 (bonded to the surface's Ti) and H (bonded to the surface's O). Within the adsorbate 1 O–H bond opened. Within the slab 2 Ti–O bonds opened.", "energy_from_the_same_zero_eV": {"r²SCAN+rVV10": -2.86, "rev-vdW-DF2": -2.49, "RPBE-D3": -2.27, "HSE06-D3": -2.95, "ωB97M-V": -2.79}}, "in_r²SCAN+rVV10": {"geometry": {"about": "A bond here is a distance within 0.4 Å of the sum of two covalent radii, or 0.3 Å with H.", "binding": "1 of its O is bonded to 1 Ti of the surface; 1 of its C is bonded to 1 O of the surface. It donates 1 hydrogen bond. Within the slab 1 Ti–O bond opened.", "bonds_to_the_surface": {"adsorbate O (which had bonds to 1 C) to surface Ti (which had bonds to 5 O)": {"ang": [1.79], "bond_index_ICOBI": [1.04]}, "adsorbate C (which had bonds to 1 C and 2 O) to surface O (which had bonds to 2 Ti)": {"ang": [1.41], "bond_index_ICOBI": [0.89]}}, "hydrogen_bonds_ang": [{"adsorbate O–H···O": 1.85}], "height_of_its_lowest_O_over_the_outermost_O_ang": 0.91, "its_most_changed_bonds_free_and_adsorbed_ang": {"C–O": [[1.203, 1.399], [1.356, 1.377]], "C–C": [[1.496, 1.512]], "O–H": [[0.968, 0.98]]}, "angles_free_and_adsorbed_deg": {"at its bonded C": [[111.3, 122.4, 126.3], [109.2, 109.5, 110.8]]}, "largest_move_in_the_slab_but_for_H_ang": {"O": 1.33}, "shortest_distance_to_its_periodic_images_ang": 7.81}, "parts_of_the_energy_eV": {"straining_the_slab": 1.65, "straining_the_adsorbate": 2.64, "joining_the_two_in_those_shapes": -6.46}, "rVV10's_term_within_the_whole_eV": -0.23, "bader_charges_e": {"net_on_the_adsorbate's_atoms": 0.07, "at_its_closest_bonds_before_and_after": {"adsorbate O (which had bonds to 1 C)": [-1.23, -1.13], "surface Ti (which had bonds to 5 O)": [2.29, 2.31], "adsorbate C (which had bonds to 1 C and 2 O)": [1.64, 1.64], "surface O (which had bonds to 2 Ti)": [-1.1, -1.13]}}, "dipole_of_the_free_adsorbate_debye": 1.77, "shift_of_the_vacuum_level_on_adsorption_eV": 0.27, "other_relaxed_structures": [{"binding": "1 of its O is bonded to 1 Ti of the surface. It donates 1 hydrogen bond. Within the slab 1 Ti–O bond opened.", "closest_bonds": ["adsorbate O (which had bonds to 1 C) to surface Ti (which had bonds to 5 O), 1.93 Å"], "energy_from_the_same_zero_eV": -1.7}], "structure": {"about": "In Å, from the slab's nearest atom, with z along the outward normal.", "cell_ang": [[11.325, 0.0, 0.0], [0.0, 11.325, 0.0], [0.0, 0.0, 29.0]], "adsorbate": ["C 0.39 -1.03 2.11", "C -0.37 -1.10 0.80", "O -0.02 -2.27 0.12", "O -1.72 -1.07 1.06", "H 1.46 -1.05 1.90", "H 0.12 -1.89 2.72", "H 0.13 -0.11 2.63", "H -2.23 -1.07 0.23"], "nearest_atoms_of_the_slab": ["O 0.00 0.00 0.00", "Ti 0.01 -3.34 -1.31", "O -3.69 -0.98 -0.91", "O -1.84 -2.97 -1.79", "O 1.87 -2.98 -1.80", "Ti -3.75 0.70 -1.47", "O -1.86 0.94 -1.81", "O 0.01 -5.05 -0.78", "Ti -3.75 -3.15 -1.46", "Ti 0.02 1.16 -1.34", "O 0.01 -3.20 -3.35", "O 3.75 -1.01 -0.92"]}}, "orbital_levels_from_the_vacuum_eV": {"about": "A thin slab's edges differ from a thick crystal's, and may be those of either face. An empty level within 1.2 eV of the vacuum is left out.", "r²SCAN+rVV10": {"clean_slab_over_the_whole_zone": {"highest_filled": -6.82, "lowest_empty": -4.43}, "free_adsorbate": {"highest_filled": -6.82}, "clean_slab_on_the_mesh": {"highest_filled": -6.86, "lowest_empty": -4.22}, "with_the_adsorbate_on_the_mesh": {"highest_filled": -7.14, "lowest_empty": -4.51, "shares_of_those_on_the_adsorbate": [0.05, 0.0]}}, "HSE06": {"clean_slab_over_the_whole_zone": {"highest_filled": -7.5, "lowest_empty": -3.97}, "free_adsorbate": {"highest_filled": -7.8}, "clean_slab_on_the_mesh": {"highest_filled": -7.55, "lowest_empty": -3.75}, "with_the_adsorbate_on_the_mesh": {"highest_filled": -7.89, "lowest_empty": -4.1, "shares_of_those_on_the_adsorbate": [0.01, 0.0]}}}, "runs_below": "They are those on the slab with its adsorbate, and any that ran out of memory. The references' had like inputs, and are left out with their warnings. The first steps were stopped after six on purpose, which the DFT code can call a failure.", "run_times": ["relaxations with a learned potential, and not DFT (116 atoms): 42 s on one shared H100.", "search for poses with the learned potential PET-MAD-S 1.6.0 and D3 (116 atoms): 1,670 s on 16 vCPUs (AMD EPYC).", "r²SCAN+rVV10 first steps from several poses in the DFT code, 4 runs (116 atoms): 603 to 2,410 s each on 8 vCPUs (AMD EPYC, Intel Xeon).", "r²SCAN+rVV10 relaxation, 5 runs (116 atoms): 511 to 1,074 s each on 8 vCPUs (AMD EPYC, Intel Xeon).", "r²SCAN+rVV10 single point, 3 runs (116 atoms): 305 to 1,279 s each on 16 vCPUs (AMD EPYC, Intel Xeon).", "rev-vdW-DF2 and RPBE single points, 2 runs (116 atoms): 97 to 173 s each on 8 vCPUs (AMD EPYC, Intel Xeon).", "HSE06 single point, 2 runs (116 atoms): 1,612 to 2,399 s each on 16 vCPUs (Intel Xeon).", "run in the DFT code that needed more memory, 2 runs: 4,371 to 5,021 s each on 16 vCPUs (Intel Xeon).", "ωB97M-V single point, 2 runs (116 atoms): 2,863 to 6,165 s each on 32 vCPUs (Intel Xeon)."]}